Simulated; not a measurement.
{"formula": "Sr5Ge2N6", "space_group": "C2/c", "property": "point defect", "of": {"defect": "Al on Ge's site"}, "method": {"name": "r²SCAN supercell at one k-point, searched from several starting structures in PBEsol, relaxed in VASP, given its energies by single points in our DFT code, corrected for its size, and set against HSE06's band edges", "program": "VASP 6.6.1 for the supercells' structures, with our DFT code for their energies, our DFT code for the band edges and the permittivity, our DFT code for the search for higher spins, and pydefect 0.10.1 for the correction", "known_error": "Twenty-four acceptors' levels were 0.26 eV from measured ones on average, and mostly too deep; formation energies were 0.5 eV off for Schottky and Frenkel pairs, nearly all in halides, and a like calculation of neutral oxygen vacancies was 0.8 eV off. All those tests but the oxygen vacancies' had VASP's energies for the supercells, and not our DFT code's. For those energies the cells weren't relaxed again in our DFT code, which would usually change the energies only slightly."}, "notes": ["Charges from +3 to −1 were calculated, in a supercell of 78 atoms whose images lie 10.4 Å apart. There, at one mean-value k-point, away from Γ, VASP relaxed 21 defect structures with PBEsol, and then, with r²SCAN, the best at each charge that the defect held. A relaxation stops, often at its first step in the second functional, once it is predicted to gain under 4 meV more in the first or 8 meV in the second, and that gain is counted. One that runs out of steps may have up to 50 meV left. The size correction (after Kumagai and Oba) uses a static permittivity of 17 to 37 by axis.", "The remaining notes are on the crystal's structure and ground state.", "The gap in r²SCAN is typically 20 to 30% too narrow, by our tests."], "caution": "Some of these results are doubtful; see the notes after them.", "structure": {"cell": {"a": 10.381, "b": 6.556, "c": 13.561, "beta": 100.17}, "sites": [["Sr", "4e", 0, 0.1215, 0.25], ["Sr", "8f", 0.0581, 0.2344, 0.9968], ["Sr", "8f", 0.1553, 0.4122, 0.7155], ["Ge", "8f", 0.223, 0.3746, 0.4239], ["N", "8f", 0.0564, 0.4613, 0.373], ["N", "8f", 0.1484, 0.0435, 0.6483], ["N", "8f", 0.2169, 0.0744, 0.4364]], "relaxed_in": "r²SCAN", "starting_structure": "a calculated one from the Materials Project"}, "values": {"host_band_gap_eV": 2.51, "stable_charges": null, "transition_levels": [{"charges": "+2/+1", "above_valence_band_eV": null, "below_conduction_band_eV": null}, {"charges": "+1/0", "above_valence_band_eV": null, "below_conduction_band_eV": null}, {"charges": "0/-1", "above_valence_band_eV": null, "below_conduction_band_eV": null}], "formation_energy_with_fermi_level_at_valence_band_top_eV": {"+2": null, "+1": null, "0": null, "-1": 1.91}, "formation_energy_with_fermi_level_in_mid_gap_eV": 0.66, "growth_for_these_energies": {"chemical_potentials_from_elements_at_0_K_eV": {"Al": -2.8, "Ge": -1.06}, "in_equilibrium_with": ["solid Sr₂GeN₂ from the Materials Project", "solid Sr₃Al₂N₄ from the Materials Project", "solid Sr₃GeN₃ from OQMD"]}, "unpaired_electrons": {"+2": null, "+1": 0, "0": 1, "-1": 0}}, "ground_state": {"method": "r²SCAN", "program": "our DFT code", "energy_above_hull_meV_per_atom": 0, "magnetic_order": "none"}, "notes_on_the_results": {"notes": ["Aligned by the mean electrostatic potential, HSE06's valence-band top lies 0.54 eV below r²SCAN's, and its conduction-band bottom 0.09 eV above r²SCAN's, whose gap is 1.87 eV with the supercell's settings. Unless it is said below, a deep level stays put while those edges move, so its depth changes by that edge's shift.", "The formation energies and levels are from single points in our DFT code with r²SCAN, at the same k-point, on the structures that VASP relaxed: the perfect cell's and the defect's at charges of +3, +2, +1, 0 and −1, and also as the trapped hole distorts it. The elements' energies are our DFT code's too, as the chemical potentials are. The structures, the spins, the orbitals that decide which states count and the relaxation that follows a capture are VASP's. So are r²SCAN's own gap and band edges above, and the energy by which the perfect crystal traps a carrier, which therefore compares only roughly with the energies here.", "It isn't clear whether one of its orbitals shifts with a band edge from r²SCAN to HSE06, which leaves its level (+3/+2) unsettled.", "At a charge of −1, it has 4 N at 1.85 to 2.00 Å, where Ge had 4 N at 1.84 to 1.98 Å. At a charge of 0, with one unpaired electron and 44% of the atoms' spin on two N, it has 4 N at 1.86 to 1.98 Å, where Ge had 4 N at 1.84 to 1.98 Å. At a charge of +2, with one unpaired electron and 86% of the atoms' spin on two N, it has 4 N at 1.82 to 1.88 Å, where Ge had 4 N at 1.84 to 1.98 Å, and lies 0.4 Å off the site, and one N atom has moved 2.2 Å off its site, and two N have formed a bond of 1.43 Å. At a charge of +3, with two unpaired electrons and 61% of the atoms' spin on two N, it has 4 N at 1.80 to 1.93 Å, where Ge had 4 N at 1.84 to 1.98 Å, and lies 0.4 Å off the site, and one N atom has moved 1.9 Å off its site, and two N have formed a bond of 1.37 Å.", "By these energies the crystal can't form from N₂ at 1000 K and 1 bar (−1.03 eV for N), so the growth that needs the least of that gas is taken, whether or not it is the best.", "Where a closed shell's last filled and first empty orbitals lay close in energy and were at least partly localised, our DFT code relaxed it in r²SCAN both without spin and as a triplet. For the charge of +3, where they lay 0.07 eV apart, the triplet was then relaxed in VASP too, and there it lies 0.24 eV lower than the closed shell, and so takes its place. No state with opposed spins and no net moment was sought.", "The following capture's numbers are only for information, and aren't settled, since the energy of one of its two charges isn't. At a charge of 0 the defect can capture an electron from the conduction-band bottom, which frees 1.77 eV. The atoms then move, by 1.7 amu^½ Å in mass-weighted distance, and give 0.39 eV to phonons, so the emission peaks at 1.38 eV. Of that relaxation, 0.23 eV is the correction for the cell's size, mostly for the ions' polarisation beyond it. The motion and its forces are only those within the cell. By the forces that set off that motion, the phonons' mean energy is 49 meV, and so the Huang–Rhys factor is 8.0. That makes the band 0.33 eV wide at half its height in the cold, and 0.38 eV at 300 K. The two states' parabolas cross 1.2 eV up, which is the classical barrier to capture without light. Any error in HSE06's gap passes into these energies.", "This method gives each carrier all of its band edge's move from r²SCAN to HSE06, or none of it, though a carrier may really take a part. Carriers that several atoms near the defect share are given none, which may leave the calculated state too low at a charge of +3, +2 and 0. So the energy at a charge of +3 or 0 turns on that, and isn't settled. That leaves the list of stable charges and the levels (+3/+2), (+2/0) and (0/−1) unsettled.", "At a charge of +3 the last hole lies on the host, is repelled by the defect, and is bound by less than the valence-band top moves from r²SCAN to HSE06, so that charge isn't counted. The closed shell at a charge of +1 came out unstable beside a stable open one, from whose structure it wasn't started. So a lower form or spin of it may have been missed, and its energy and levels aren't settled. Whether a charge more positive than +2 is stable isn't known, since that turns on an energy that this method can't give.", "With the Fermi level less than 0.60 eV below the conduction-band bottom its energy is below zero, so it would form until it had pushed the Fermi level back.", "By this method, the last hole at a charge of +1 is bound hardly more deeply, if at all, than one that traps itself in the perfect crystal, which gains perhaps 0.21 eV with its self-interaction avoided. So it may belong or pass to the host, and that charge may not be stable. Its structure at a charge of +1 isn't described here, and may differ by bonds that are broken or made. Each charge's spin was chosen at a k-point that splits degenerate levels, and in PBEsol unless another came close there or a triplet was run as above, so a higher one may be the true one. Only the nearest neighbours are listed, so longer bonds may be left out. HSE06 often makes so wide a gap too narrow, by a few tenths of an eV or, in the widest, by over 2 eV, so levels may lie further from one edge or both than is given, and one just inside the true gap may be missed. The edges' error also passes into the formation energies of charged states, and of those with a shallow or localised carrier.", "With two or more holes, this defect may have a lower structure than the search found, since the atoms around it can then bond or move in more ways than were tried. So the values that this is likeliest to change aren't given, and the others are for the structures that were found."]}, "run_times": {"this_property": ["Our DFT code, r²SCAN single point, 8 runs: from 23 s (26 atoms, 24 k-points) to 2.2 min (78 atoms, 1 k-point, spin-polarised) on 4 vCPUs, summing to 9.4 min.", "Our DFT code, HSE06 single point with band energies (26 atoms, 30 k-points, bands at 3 k-points): 4.0 min on 16 vCPUs (AMD EPYC).", "Our DFT code, r²SCAN single point with band energies (26 atoms, 50 k-points, bands at 4 k-points): 26 s on 16 vCPUs (Intel Xeon).", "Our DFT code, r²SCAN single point with band energies (26 atoms, 50 k-points, bands at 13 k-points): 66 s on 4 vCPUs (Intel Xeon).", "Our DFT code, r²SCAN DFPT Γ-point phonons, permittivity and Born charges with their ground state (26 atoms, 32 k-points, further k-points of its own for the field's response): 2.4 min on 16 vCPUs (AMD EPYC).", "Our DFT code, r²SCAN DFPT Γ-point phonons with their ground state (26 atoms, 147 k-points): 4.1 min on 16 vCPUs (AMD EPYC).", "pydefect, finite-size charge corrections, 35 runs: 2 to 5 s each on 4 vCPUs, summing to 1.9 min.", "Our DFT code, r²SCAN relaxation of a supercell's atoms, to compare its spins, 2 runs (78 atoms, 1 k-point): 3.4 min (3 steps) and 7.3 min (spin-polarised, 4 steps) on 4 vCPUs (Intel Xeon).", "Its runs, timed or not, include those on the perfect crystal, and any on an element, but not those behind its hull of competing phases."]}}